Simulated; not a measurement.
{"formula": "Tl2UZrO6", "space_group": "Fm-3m", "property": "effective masses", "method": {"name": "r²SCAN without spin–orbit coupling or phonons, as the bare bands' conductivity masses, averaged over each edge's carriers at 300 K", "program": "The DFT code and BoltzTraP2 26.3.1"}, "notes": ["The distance to the next band is the least at one k-point, among the states within 0.1 eV of the edge.", "In reality an actinide's 5f bands are much changed by spin–orbit coupling and by correlation, which are left out, so the figures for any edge that is made of them are only a rough guide.", "The remaining notes are on the crystal's structure and ground state.", "Where empty 5f levels set the gap, that in r²SCAN can be far narrower than a hybrid functional's, and we haven't tested it against measurement.", "With spin–orbit coupling a gap in r²SCAN is usually too narrow, so it needn't be nearer the real one than the gap without."], "caution": "Some of these results are doubtful; see the notes after them.", "values": {"electron_mass_mₑ": 11, "electron_density_of_states_mass_mₑ": 22, "effective_density_of_conduction_states_at_300_K_per_cm3": 2.5e+21, "conduction_bottom_at": "X", "distance_to_the_next_conduction_band_eV": 0.49, "hole_mass_mₑ": 0.56, "hole_density_of_states_mass_mₑ": 1.5, "effective_density_of_valence_states_at_300_K_per_cm3": 4.6e+19, "valence_top_at": "X", "distance_to_the_next_valence_band_eV": 0.67}, "structure": {"cell": {"a": 8.452}, "sites": [["Tl", "8c", 0.25, 0.25, 0.25], ["U", "4a", 0, 0, 0], ["Zr", "4b", 0.5, 0.5, 0.5], ["O", "24e", 0.2488, 0, 0]], "relaxed_in": "r²SCAN", "starting_structure": "a calculated one from the Alexandria database"}, "ground_state": {"method": "r²SCAN", "program": "dft", "energy_above_hull_meV_per_atom": 51, "magnetic_order": "none"}, "notes_on_the_results": {"notes": ["The gap of these bands, 0.93 eV, is well under HSE06's with spin–orbit coupling, 1.92, so their edges may be other states than the real ones, or have other shapes."], "on_the_method": {"known_error": "We have no test on bands as narrow as its electrons', whose masses depend strongly on the functional, and whose real carriers often hop as small polarons."}}, "run_times": {"this_property": ["r²SCAN single point with band energies, 4 runs (10 atoms, 4×4×4 k-mesh): from 7 s (bands at 20 k-points) to 12 s (bands at 75 k-points) on 4 vCPUs (Intel Xeon), summing to 39 s.", "r²SCAN single point with band energies, 2 runs (10 atoms, 4×4×4 k-mesh, bands at 320 k-points): 16 to 19 s each on 16 vCPUs (Intel Xeon).", "BoltzTraP2, band interpolation and Boltzmann transport (10 atoms, 3 bands, 286 irreducible k-points): 13 s on 4 vCPUs (AMD EPYC).", "Together these used 13 vCPU-minutes."]}}